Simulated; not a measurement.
{"material": "amorphous SiO₂/largely crystalline HfO₂ with an oxide layer of 75% Ag and 25% Mo", "family": "dipole layers between amorphous silica and largely crystalline hafnia", "design": {"dopant": "Mo", "codopant": "Ag", "share": 75}, "added_cations_1e14_per_cm2": {"Ag": 5.44, "Mo": 1.81}, "method": "Learned potentials made this structure. NEP89 quenched the two films, and PET-MAD relaxed them, and then, with every mass set to 25 u, melted the middle of the stack at 5000 K, held it at 3200 K for 4.5 ps, cooled it to 1400 K in 9 ps and then to 100 K, and relaxed it. r²SCAN at 500 eV (PAW, Γ point, dipole correction) then relaxed it for up to 12 steps, towards 0.12 eV/Å. Atoms tagged 0 stayed where the potentials put them, and those tagged 2 moved as one body. The undoped stacks' and crystalline oxides' values were calculated beforehand in the DFT code, with the same PAW files. A threshold shift is the vacuum step of a blank, which is the same stack with a layer of HfO₂, less this stack's.", "check_against_measurements": "This method missed its check: for six elements, differences between mean shifts were 0.32 V off, where 0.25 was allowed and predicting no change gives 0.44. That supports a large change's direction, and not its size. The other quantities are unchecked. No measured shift was compared for Ag. No measured shift was compared for Mo.", "limits": "There is no silicon channel, gate metal or fixed charge, and the layer was put at the interface by hand. The potentials have no explicit long-range electrostatics. PET-MAD's energies favour large dipoles more than r²SCAN's do, so it probably exaggerates differences between layers. The slab's free faces can set its gap. The melt's height is fixed by an assumed volume for each oxide, which the added thickness mostly repeats.", "note": "This is one small glass. Its step scatters from glass to glass by 0.6 to 1.2 V, depending on the layer, so only the mean of many is a prediction. A state's shares are as the DFT code divides it among the atoms, and another division would give other shares.", "zero_of_the_shifts": "The blank only adds HfO₂ to HfO₂, which should shift nothing, yet its vacuum step lies 0.26 ± 0.05 V from that of the stack with no layer, for an unknown cause. So the zero of these shifts is unsure by about that much, and those from the blank were mostly more negative than the measured ones.", "threshold_shift_of_all_cells_V": {"mean": -0.892, "standard_error": 0.084, "cells": 124, "mean_from_the_stack_with_no_layer": -0.617}, "r2SCAN": {"vacuum_step_hafnia_less_silica_eV": -0.905, "slab_gap_eV": 2.42, "highest_filled_state_shares": {"O": 0.39, "Si": 0.0, "Hf": 0.02, "Ag": 0.56, "Mo": 0.03}, "lowest_empty_state_shares": {"O": 0.38, "Si": 0.01, "Hf": 0.05, "Ag": 0.29, "Mo": 0.27}, "threshold_shift_V": -1.48, "largest_force_left_eV_per_angstrom": 0.109, "dopants": {"Ag": {"effective_coordination_number": 3.01, "oxygen_bond_angstrom": 2.254, "share_of_its_oxygens_on_Si": 0.69, "share_of_its_oxygens_on_Hf": 0.38}, "Mo": {"effective_coordination_number": 4.03, "oxygen_bond_angstrom": 1.809, "share_of_its_oxygens_on_Si": 0.1, "share_of_its_oxygens_on_Hf": 0.5}}, "Si_O_Si_bridges": 44, "oxygens_on_one_Si": 9, "O_O_bonds": 0}, "structure_from_the_learned_potentials": {"cell_angstrom": [10.5, 10.5, 29.0], "elements": "O Si Si Si O O O Si O O O Si Si O Si O Si Si Si O Si O O Si O O O Si Si O O O O O Si O O Si O O Si O O O O Si O O Si O O O O Si O Si O O O Si Si O O Si O O O O O O O O Hf O O Hf O O O O Hf O O Hf Hf O Hf O O O Hf O Hf O O O O O Hf O Hf O O O Hf O O Hf O O Hf Hf O O Hf O O O O Hf Hf O O O O Hf O Hf O O Hf O O O Hf O O O Hf O Hf O O Hf O O Ag O Mo Ag Ag Mo O O Ag O Ag O Ag O O", "tags": "11100011111001000110111001011001110001011000001100101011000001110010000121212211121221122211111221212111221211112122221122111122221211222222112111111111111111111", "positions_angstrom": [[4.375, 2.686, 12.128], [5.284, 3.343, 10.964], [6.282, 7.534, 9.172], [1.159, 3.825, 5.968], [6.919, 7.622, 5.983], [6.469, 1.469, 6.205], [0.017, 3.922, 9.88], [9.127, 7.392, 13.5], [9.679, 2.316, 12.158], [8.403, 2.648, 9.916], [4.557, 8.669, 13.805], [8.874, 3.632, 6.293], [10.361, 4.846, 8.468], [9.206, 1.601, 16.042], [3.841, 4.795, 5.771], [1.033, 4.197, 7.554], [7.846, 0.888, 6.882], [7.374, 1.401, 9.867], [3.831, 9.421, 10.213], [4.77, 3.497, 5.372], [6.683, 6.005, 11.827], [10.396, 0.94, 10.305], [5.339, 10.068, 18.735], [8.081, 8.376, 6.867], [1.217, 0.791, 8.204], [7.987, 6.428, 12.775], [1.856, 8.238, 7.385], [4.762, 9.97, 14.73], [0.769, 10.36, 9.41], [8.982, 2.022, 6.586], [10.392, 9.069, 8.837], [5.962, 2.105, 10.16], [5.304, 8.606, 9.855], [3.458, 8.188, 11.371], [2.26, 1.358, 7.102], [3.602, 4.779, 7.371], [3.718, 9.927, 8.595], [9.872, 2.546, 10.54], [2.317, 4.683, 5.179], [6.351, 4.406, 11.613], [3.86, 1.164, 12.418], [7.567, 8.204, 8.426], [1.594, 2.268, 5.953], [10.159, 4.002, 5.341], [4.715, 6.122, 5.45], [6.066, 3.047, 6.256], [2.815, 6.737, 13.359], [7.645, 0.356, 11.081], [0.318, 7.854, 7.861], [0.245, 6.421, 8.634], [1.963, 9.704, 10.278], [8.157, 9.908, 6.326], [4.744, 0.758, 13.764], [4.162, 3.597, 8.313], [0.21, 6.344, 17.515], [4.074, 7.561, 12.725], [7.372, 3.883, 5.731], [3.384, 2.216, 7.914], [7.768, 0.681, 8.468], [3.17, 9.232, 7.218], [5.41, 7.195, 6.46], [4.247, 4.006, 9.875], [6.912, 6.595, 10.345], [1.515, 6.789, 14.329], [5.585, 6.609, 7.975], [2.811, 0.039, 6.325], [4.239, 0.183, 11.181], [9.612, 7.793, 6.74], [8.996, 4.578, 7.616], [4.389, 8.449, 6.528], [5.712, 3.369, 7.827], [5.343, 6.6, 12.514], [4.175, 0.05, 23.392], [1.376, 3.08, 15.719], [5.648, 0.051, 22.007], [3.906, 0.458, 19.771], [2.883, 8.808, 23.764], [8.168, 7.05, 21.813], [2.663, 10.293, 18.384], [1.192, 8.838, 20.228], [2.385, 3.642, 19.468], [8.171, 3.55, 21.814], [9.437, 0.707, 19.273], [4.175, 3.551, 23.395], [6.76, 5.304, 22.299], [0.478, 9.177, 17.602], [9.292, 7.933, 17.066], [5.643, 7.052, 22.005], [0.076, 1.8, 23.815], [0.076, 8.802, 23.818], [7.559, 0.252, 19.322], [7.978, 9.492, 17.547], [4.167, 6.028, 18.095], [6.572, 1.835, 20.18], [1.379, 5.27, 20.187], [2.922, 0.052, 21.806], [5.323, 8.8, 23.82], [4.12, 4.861, 19.814], [9.427, 3.55, 23.395], [6.731, 2.663, 15.296], [1.509, 5.305, 22.293], [1.748, 1.636, 20.07], [2.291, 1.16, 12.791], [0.164, 6.722, 13.357], [1.513, 1.803, 22.292], [0.391, 7.054, 22.002], [5.514, 7.264, 18.957], [6.763, 1.801, 22.3], [4.099, 2.323, 19.222], [6.939, 5.161, 20.175], [8.917, 0.307, 12.512], [0.801, 6.993, 19.416], [5.647, 3.552, 22.008], [5.642, 4.508, 17.733], [1.512, 8.803, 22.291], [0.396, 0.053, 22.002], [0.074, 5.302, 23.818], [5.321, 5.302, 23.821], [6.039, 9.935, 15.735], [5.735, 3.652, 19.563], [9.425, 7.052, 23.395], [8.173, 0.045, 21.815], [7.11, 8.922, 20.196], [7.5, 7.035, 17.524], [0.602, 3.587, 18.276], [0.709, 0.001, 19.283], [2.92, 3.553, 21.811], [9.43, 0.049, 23.394], [8.134, 5.304, 23.768], [8.136, 1.803, 23.77], [2.463, 8.726, 16.946], [2.88, 5.307, 23.764], [7.002, 1.371, 17.619], [2.55, 7.313, 18.414], [6.761, 8.802, 22.298], [2.916, 7.061, 21.809], [0.395, 3.554, 22.003], [2.884, 1.804, 23.764], [4.172, 7.053, 23.393], [5.324, 1.801, 23.821], [6.023, 8.634, 17.453], [7.902, 0.406, 14.102], [8.134, 8.801, 23.771], [7.474, 7.028, 19.673], [9.577, 4.441, 16.059], [9.308, 8.815, 12.678], [1.551, 9.966, 13.776], [2.793, 4.533, 17.638], [0.685, 4.46, 16.694], [4.624, 3.091, 16.221], [0.971, 8.168, 11.565], [7.554, 1.234, 15.873], [1.505, 8.216, 15.157], [4.337, 7.701, 16.679], [0.541, 2.566, 13.797], [3.478, 10.101, 15.767], [7.56, 4.687, 16.699], [9.369, 7.535, 19.237], [2.483, 1.411, 15.786], [1.612, 5.613, 15.381], [8.935, 7.643, 15.092]]}, "structure_after_r2SCAN": {"cell_angstrom": [10.5, 10.5, 29.0], "elements": "O Si Si Si O O O Si O O O Si Si O Si O Si Si Si O Si O O Si O O O Si Si O O O O O Si O O Si O O Si O O O O Si O O Si O O O O Si O Si O O O Si Si O O Si O O O O O O O O Hf O O Hf O O O O Hf O O Hf Hf O Hf O O O Hf O Hf O O O O O Hf O Hf O O O Hf O O Hf O O Hf Hf O O Hf O O O O Hf Hf O O O O Hf O Hf O O Hf O O O Hf O O O Hf O Hf O O Hf O O Ag O Mo Ag Ag Mo O O Ag O Ag O Ag O O", "tags": "11100011111001000110111001011001110001011000001100101011000001110010000121212211121221122211111221212111221211112122221122111122221211222222112111111111111111111", "positions_angstrom": [[4.282, 2.621, 12.09], [5.214, 3.277, 10.945], [6.282, 7.53, 9.154], [1.159, 3.825, 5.968], [6.919, 7.622, 5.983], [6.469, 1.469, 6.205], [-0.021, 3.914, 9.866], [9.125, 7.288, 13.202], [9.628, 2.279, 12.101], [8.33, 2.657, 9.893], [4.213, 8.663, 13.469], [8.874, 3.632, 6.293], [10.361, 4.846, 8.468], [9.348, 1.249, 16.202], [3.841, 4.795, 5.771], [1.033, 4.197, 7.554], [7.846, 0.888, 6.882], [7.323, 1.386, 9.857], [3.837, 9.37, 10.168], [4.77, 3.497, 5.372], [6.628, 5.917, 11.729], [10.325, 0.922, 10.26], [5.136, 9.767, 18.335], [8.081, 8.376, 6.867], [1.217, 0.791, 8.204], [7.96, 6.298, 12.6], [1.856, 8.238, 7.385], [4.61, 9.8, 14.534], [0.765, 10.362, 9.41], [8.982, 2.022, 6.586], [10.392, 9.069, 8.837], [5.885, 2.051, 10.124], [5.368, 8.648, 9.836], [3.399, 7.977, 11.067], [2.26, 1.358, 7.102], [3.602, 4.779, 7.371], [3.718, 9.927, 8.595], [9.803, 2.539, 10.5], [2.317, 4.683, 5.179], [6.283, 4.32, 11.598], [3.774, 1.096, 12.368], [7.567, 8.204, 8.426], [1.594, 2.268, 5.953], [10.159, 4.002, 5.341], [4.715, 6.122, 5.45], [6.066, 3.047, 6.256], [2.747, 6.496, 13.058], [7.593, 0.35, 11.072], [0.318, 7.854, 7.861], [0.245, 6.421, 8.634], [1.944, 9.732, 10.293], [8.157, 9.908, 6.326], [4.656, 0.727, 13.742], [4.162, 3.597, 8.313], [0.032, 6.137, 17.132], [3.953, 7.412, 12.482], [7.372, 3.883, 5.731], [3.384, 2.216, 7.914], [7.768, 0.681, 8.468], [3.17, 9.232, 7.218], [5.41, 7.195, 6.46], [4.202, 3.994, 9.874], [6.86, 6.493, 10.253], [1.433, 6.555, 14.023], [5.585, 6.609, 7.975], [2.811, 0.039, 6.325], [4.23, 0.075, 11.202], [9.612, 7.793, 6.74], [8.996, 4.578, 7.616], [4.389, 8.449, 6.528], [5.712, 3.369, 7.827], [5.32, 6.573, 12.419], [3.84, -0.261, 23.001], [1.201, 2.82, 15.524], [5.312, -0.26, 21.616], [3.807, 0.216, 19.432], [2.547, 8.497, 23.374], [7.832, 6.738, 21.422], [2.477, 10.02, 18.14], [0.901, 8.549, 19.856], [2.107, 3.366, 19.112], [7.835, 3.239, 21.423], [9.179, 0.397, 18.996], [3.84, 3.24, 23.004], [6.424, 4.992, 21.908], [0.291, 8.958, 17.255], [9.14, 7.73, 16.752], [5.307, 6.741, 21.614], [-0.259, 1.489, 23.424], [-0.26, 8.491, 23.427], [7.31, -0.067, 19.014], [7.791, 9.301, 17.201], [3.911, 5.724, 17.668], [6.11, 1.432, 19.814], [1.106, 4.983, 19.831], [2.586, -0.259, 21.416], [4.988, 8.488, 23.43], [3.905, 4.541, 19.394], [9.092, 3.239, 23.005], [7.121, 2.416, 15.039], [1.173, 4.994, 21.902], [1.426, 1.416, 19.717], [2.206, 1.065, 12.705], [0.113, 6.557, 13.007], [1.177, 1.492, 21.901], [0.056, 6.743, 21.612], [5.316, 6.898, 18.531], [6.427, 1.49, 21.91], [3.788, 2.045, 18.752], [6.657, 4.817, 19.75], [8.997, 0.196, 12.361], [0.596, 6.709, 19.058], [5.312, 3.241, 21.617], [5.318, 4.148, 17.21], [1.176, 8.492, 21.9], [0.061, -0.258, 21.611], [-0.262, 4.991, 23.427], [4.985, 4.991, 23.43], [5.942, 9.553, 15.375], [5.465, 3.326, 19.057], [9.09, 6.74, 23.004], [7.838, -0.266, 21.424], [6.84, 8.575, 19.795], [7.327, 6.812, 17.104], [0.26, 3.375, 17.968], [0.48, -0.247, 18.961], [2.584, 3.242, 21.42], [9.094, -0.262, 23.003], [7.798, 4.992, 23.378], [7.801, 1.492, 23.379], [2.299, 8.502, 16.672], [2.544, 4.996, 23.373], [6.82, 1.207, 17.366], [2.36, 7.066, 18.092], [6.425, 8.49, 21.907], [2.58, 6.75, 21.418], [0.059, 3.242, 21.612], [2.548, 1.493, 23.373], [3.837, 6.742, 23.002], [4.988, 1.49, 23.43], [5.832, 8.321, 17.072], [8.161, 0.116, 14.052], [7.798, 8.49, 23.38], [7.243, 6.684, 19.288], [9.384, 4.265, 15.644], [9.322, 8.687, 12.35], [1.475, 9.74, 13.463], [2.429, 4.367, 17.34], [0.449, 4.227, 16.395], [4.827, 2.581, 15.53], [0.953, 7.82, 11.159], [7.736, 0.958, 15.774], [1.442, 7.986, 14.836], [4.125, 7.417, 16.299], [0.666, 2.803, 13.472], [3.386, 9.916, 15.618], [7.326, 4.544, 16.248], [9.145, 7.209, 18.884], [2.358, 1.209, 15.722], [1.448, 5.32, 14.996], [8.927, 7.549, 14.775]]}, "run_times": ["melt and quench of 2 cells with the learned potential PET-MAD, 64 runs (161 atoms): 1,907 to 6,423 s each on 4 vCPUs (AMD EPYC, Intel Xeon).", "r²SCAN relaxation, 124 runs (161 atoms): 119 to 1,151 s each on 16 vCPUs (AMD EPYC, Intel Xeon).", "HSE06 single point, 4 runs (161 atoms): 482 to 932 s each on 16 vCPUs (AMD EPYC, Intel Xeon)."]}